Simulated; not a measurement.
{"formula": "Mg4InSn3", "space_group": "Pmmm", "property": "relaxed structure and formation energy", "method": {"name": "r²SCAN", "program": "dft", "known_error": "On alloys and other crystals with few anions or none in our tests, it missed measured formation enthalpies by 0.05 eV per atom and volumes by 1.5% on average. Its competing phases and elements may have used any of our builds. Put on one zero, their energies agreed within 0.13 meV per atom in nine of ten, but about one magnetic run in fifty ended in another state."}, "notes": ["A learned potential took the relaxation's first steps, and DFT finished it. No distortion of lower symmetry was looked for, except any that an order of spins or orbitals brings, so the crystal may be unstable against one.", "The values with spin–orbit coupling rest on a further run, with no atom moved. All the others leave it out.", "The hull is built from a list of measured and predicted phases of these elements, in the same method. Most of those were relaxed by a learned potential and then loosely by DFT, which in a few left the potential's cell as it was.", "The states at the Fermi level are averaged over about 0.1 eV.", "A label such as Mg1 counts that element's sites, in the structure's order.", "The formation energy is relative to hcp Mg, tetragonal In and grey Sn.", "Our list of phases has no other structure of this formula, so none was compared.", "r²SCAN puts grey tin, the reference for Sn, about 0.1 eV per atom too far below white tin, the metal (against the real difference in Mehl et al., arXiv:2010.07168). So a metal's formation energy can be about 0.1 eV too high for each Sn atom, as our fit to measured intermetallics also finds, with a wide scatter. That changes its energy above the hull only where elemental Sn is a competing phase."], "structure": {"cell": {"a": 4.288, "b": 4.607, "c": 9.421}, "sites": [["Mg", "1a", 0, 0, 0], ["Mg", "1c", 0, 0, 0.5], ["Mg", "2r", 0, 0.5, 0.2494], ["In", "1f", 0.5, 0.5, 0], ["Sn", "1h", 0.5, 0.5, 0.5], ["Sn", "2s", 0.5, 0, 0.2468]], "relaxed_in": "r²SCAN", "before_relaxation": {"source": "a calculated one from the Alexandria database", "space_group": "Pmmm", "cell": {"a": 4.226, "b": 4.785, "c": 9.439}, "sites": [["Mg", "1a", 0, 0, 0], ["Mg", "1c", 0, 0, 0.5], ["Mg", "2r", 0, 0.5, 0.2508], ["In", "1f", 0.5, 0.5, 0], ["Sn", "1h", 0.5, 0.5, 0.5], ["Sn", "2s", 0.5, 0, 0.2497]]}}, "values": {"formation_energy_eV_per_atom": -0.096, "energy_above_hull_meV_per_atom": 100, "cohesive_energy_eV_per_atom": 2.47, "band_gap_eV": 0.0, "states_at_fermi_level_per_eV_per_atom": 0.37, "unenhanced_sommerfeld_coefficient_mJ_per_K2_per_mol_of_atoms": 0.88, "density_g_per_cm3": 5.07, "volume_Å3_per_atom": 23.26, "magnetic_order": "none", "formation_energy_with_spin_orbit_eV_per_atom": -0.095, "band_gap_with_spin_orbit_eV": 0.0, "states_at_fermi_level_with_spin_orbit_per_eV_per_atom": 0.37, "dimensions_of_bonding": 3, "is_polar": false, "nearest_neighbours_Å": {"Mg–In": 3.15, "Mg–Sn": 3.15}, "neighbours": {"Mg1": "4 In at 3.15 Å, 4 Sn at 3.16 Å and 4 Mg at 3.29 Å [cuboctahedron]", "Mg2": "8 Sn (4 at 3.15 and 4 at 3.21 Å) and 4 Mg at 3.30 Å", "Mg3": "6 Sn (4 at 3.15 and 2 at 3.19 Å), 2 In at 3.18 Å and 4 Mg (2 at 3.29 and 2 at 3.30 Å)", "In": "8 Mg (4 at 3.15 and 4 at 3.18 Å) and 4 Sn at 3.27 Å [cuboctahedron]", "Sn1": "8 Mg (4 at 3.15 and 4 at 3.19 Å) and 4 Sn at 3.32 Å [cuboctahedron]", "Sn2": "8 Mg (4 at 3.15, 2 at 3.16 and 2 at 3.21 Å), 2 In at 3.27 Å and 2 Sn at 3.32 Å [cuboctahedron]"}, "lowest_mixture_of_other_formulas": [{"formula": "Mg2Sn", "space_group": "Fm-3m", "share_of_atoms": 0.75, "formation_energy_eV_per_atom": -0.26, "structure_is_from": "the Materials Project"}, {"formula": "In", "share_of_atoms": 0.125}, {"formula": "Sn", "share_of_atoms": 0.125}], "energy_above_that_mixture_meV_per_atom": 100}, "notes_on_the_results": {"notes": ["The relaxed crystal is itself among the listed phases, one from Alexandria.", "No moments survive from a start with parallel spins."]}, "run_times": {"relaxation_and_ground_state": ["The learned potential PET-MAD, first guess at the structure, which DFT may not use (8 atoms): 14 s on 4 vCPUs (AMD EPYC).", "r²SCAN single point, 4 runs (8 atoms): from 9 s (180 k-points, light settings) to 17 s (504 k-points) on 4 vCPUs (AMD EPYC), summing to 52 s.", "r²SCAN relaxation, 2 runs (8 atoms): 10 s (216 k-points, 10 steps) and 20 s (504 k-points, 9 steps) on 16 vCPUs (AMD EPYC).", "r²SCAN single point with band energies (8 atoms, 252 k-points, bands at 226 k-points): 9 s on 16 vCPUs (AMD EPYC).", "r²SCAN single point with density of states (8 atoms, 147 k-points, 1,176-point k-mesh for the density of states): 8 s on 16 vCPUs (AMD EPYC).", "r²SCAN+SOC single point with density of states (8 atoms, 147 k-points, 1,176-point k-mesh for the density of states): 24 s on 16 vCPUs (AMD EPYC).", "Together these used 23 vCPU-minutes."]}}